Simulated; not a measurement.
{"formula": "Pu5S6", "space_group": "C2/m", "property": "magnetic ground state among collinear orders", "method": {"name": "r²SCAN", "program": "dft", "known_error": "On compounds of Ce, Yb and the actinides in our tests, it told rightly whether a magnet has a net moment or is an antiferromagnet in 29 of 41, and gave moments to 30 of 43 that have no magnetic order."}, "notes": ["The moments are spins alone, and a site's is that within a sphere whose radius is about 0.4 of its atom's shortest bond.", "A label such as Pu1 counts that element's sites, in the structure's order.", "The values with spin–orbit coupling rest on a further run, with no atom moved and the spins started along c. All the others leave it out. A small change in an actinide's spin doesn't show that the coupling matters little.", "The polarisation is averaged over about 0.1 eV.", "A partly filled 5f shell has several states in r²SCAN, and a calculation can end in one that is up to 0.1 eV per atom above the lowest, with another gap and another ranking of the magnetic orders. In our tests, r²SCAN's volumes for metals with moments on plutonium ran from 6% too small to 10% too large.", "The moments on plutonium are the spins alone, without the orbital moment, which opposes the spin and is usually as large or larger. The real moments on plutonium, and their order, may be quite different, and in many such metals they vanish. With five 5f electrons plutonium's real moment is about 1 μB at most, and with six it is zero, so a larger spin here doesn't mean a larger real moment.", "The fillings of the 5f orbitals in these states weren't compared, so some of the difference between them may not be a coupling of the spins.", "r²SCAN can give a metal moments that are too large, or that the real one lacks, and can choose the wrong order."], "caution": "Some of these results are doubtful; see the notes after them.", "values": {"magnetic_order": "ferromagnetic", "kind_of_order_is_decided_in_this_method": true, "net_moment_μB_per_formula_unit": 27.93, "magnetisation_T": 1.19, "site_moments_μB": {"Pu1": 4.94, "Pu2": 4.96, "Pu3": 5.01, "S1": -0.08, "S2": -0.08}, "spin_polarisation_at_fermi_level_percent": 81, "with_spin_orbit": {"sizes_of_spin_moments_μB": {"Pu": 4.76}, "net_spin_moment_μB_per_formula_unit": 26.92}, "without_it_on_the_same_k_points": {"sizes_of_spin_moments_μB": {"Pu": 4.97}, "net_spin_moment_μB_per_formula_unit": 27.9}, "list_of_orders": [{"order": "parallel spins", "energy_meV_per_magnetic_atom": 0}, {"order": "spins opposed in none of the Pu2–Pu2 pairs at 3.91 Å, none of the Pu1–Pu2 pairs at 3.99 Å, none of the Pu3–Pu3 pairs at 4.00 Å, half of the Pu1–Pu3 pairs at 4.02 Å, none of the Pu3–Pu3 pairs at 4.02 Å, half of the Pu2–Pu3 pairs at 5.65 Å, half of the Pu1–Pu3 pairs at 5.67 Å and half of the Pu2–Pu3 pairs at 5.67 Å", "energy_meV_per_magnetic_atom": 45}, {"order": "spins opposed in none of the Pu2–Pu2 pairs at 3.91 Å, none of the Pu1–Pu2 pairs at 3.99 Å, all of the Pu3–Pu3 pairs at 4.00 Å, half of the Pu1–Pu3 pairs at 4.02 Å, all of the Pu3–Pu3 pairs at 4.02 Å, half of the Pu2–Pu3 pairs at 5.65 Å, half of the Pu1–Pu3 pairs at 5.67 Å and half of the Pu2–Pu3 pairs at 5.67 Å", "energy_meV_per_magnetic_atom": 55}, {"order": "spins opposed in none of the Pu2–Pu2 pairs at 3.91 Å, none of the Pu1–Pu2 pairs at 3.99 Å, none of the Pu3–Pu3 pairs at 4.00 Å, all of the Pu1–Pu3 pairs at 4.02 Å, none of the Pu3–Pu3 pairs at 4.02 Å, all of the Pu2–Pu3 pairs at 5.65 Å, all of the Pu1–Pu3 pairs at 5.67 Å and all of the Pu2–Pu3 pairs at 5.67 Å", "energy_meV_per_magnetic_atom": 93}]}, "structure": {"cell": {"a": 6.959, "b": 12.006, "c": 6.95, "beta": 109.24}, "sites": [["Pu", "2a", 0, 0, 0], ["Pu", "4g", 0, 0.337, 0], ["Pu", "4h", 0, 0.1676, 0.5], ["S", "4i", 0.2417, 0, 0.7527], ["S", "8j", 0.2429, 0.1716, 0.2451]], "relaxed_in": "r²SCAN", "starting_structure": "a calculated one from the Alexandria database"}, "ground_state": {"method": "r²SCAN", "program": "dft", "energy_above_hull_meV_per_atom": 39}, "notes_on_the_results": {"notes": ["By their coarse meshes of k-points, the list's energies can be several meV off.", "The pairs that S bridges at over 140° are Pu–S–Pu at 5.65 Å (177°) and 5.67 Å (176 to 177°).", "This is the lowest state found from 27 collinear starts. The list's distances and energies, per Pu, are from rougher runs with fewer k-points, on the structure relaxed from parallel spins. With the two compared states relaxed and with the full k-points, the best other state lies 38 meV per Pu higher. The list leaves out further states, from +63 up.", "It isn't a half-metal: the minority spin has a gap of 2.87 eV, but the Fermi level lies 0.12 eV above it. DFT can miss strong correlation in the 5f bands of plutonium, so the real states at the Fermi level may be quite different.", "Spin–orbit coupling takes the ground state's density of states at the Fermi level from 0.44 to 0.76 per eV per atom. So large a change may come from a sharp peak, and is then unreliable."]}}